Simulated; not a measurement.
{"formula": "Sc2Ti2Ge2C", "space_group": "I4/mmm", "property": "Bader charges", "method": {"name": "r²SCAN, with Bader's analysis of the density", "program": "our DFT code", "known_error": "In our tests on over 100 crystals, our DFT code's and VASP's mean charges of an element differed by 0.01 e in the median, and by about 0.3 e at most, in perchlorates, where our DFT code's match a calculation with all the electrons."}, "notes": ["A Bader charge is not an oxidation state: in a salt it's usually smaller, and in an alloy it also counts how the atoms share the space.", "Our own script averages the atoms' charges, and gives any maximum of the density on a bond between two like atoms of a non-metal or metalloid to those atoms.", "Electrons between the atoms, as in an electride, count as an atom's unless the density has a maximum there."], "caution": "The crystal's structure or ground state is in some doubt; see the notes after the results.", "structure": {"cell": {"a": 4.098, "c": 14.139}, "sites": [["Sc", "4e", 0, 0, 0.1639], ["Ti", "4c", 0, 0.5, 0], ["Ge", "4e", 0, 0, 0.3648], ["C", "2a", 0, 0, 0]], "relaxed_in": "r²SCAN", "starting_structure": "a calculated one from the Alexandria database"}, "values": {"mean_charges_e": {"Sc": 1.57, "Ti": 1.4, "Ge": -1.92, "C": -2.11}, "mean_basin_volumes_Å3": {"Sc": 12.1, "Ti": 10.1, "Ge": 30.6, "C": 13.3}}, "ground_state": {"method": "r²SCAN", "program": "our DFT code", "energy_above_hull_meV_per_atom": 26, "magnetic_order": "ferromagnetic"}, "notes_on_the_results": {"notes": ["The remaining notes are on the crystal's structure and ground state.", "DFT often gives a metal weak moments that the real one lacks, so this one's may not be real."]}, "run_times": {"this_property": ["Our DFT code, r²SCAN single point with Bader charges (7 atoms, 1,152 k-points, spin-polarised): 68 s on 4 vCPUs (AMD EPYC)."]}}